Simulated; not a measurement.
{"formula": "HfNbAl4", "space_group": "F-43m", "property": "plasma frequency and Fermi velocity", "method": {"name": "r²SCAN", "program": "The DFT code and BoltzTraP2 26.3.1", "known_error": "In our tests on 28 metals, its plasma frequencies missed the measured ones by 13% in the median and were mostly too high, most of all in the magnets Fe and FeSn, at 1.7 and 2.6 times the measured."}, "notes": ["BoltzTraP2 interpolated the bands from 84 irreducible k-points. The sums over the Fermi surface are at 300 K, without spin–orbit coupling. The plasma frequency is Drude's, unscreened. All electrons are taken to have one mean free path λ, which isn't calculated. Correlations that make electrons heavier are left out."], "structure": {"cell": {"a": 7.33}, "sites": [["Hf", "4a", 0, 0, 0], ["Nb", "4c", 0.25, 0.25, 0.25], ["Al", "16e", 0.6254, 0.6254, 0.6254]], "relaxed_in": "r²SCAN", "starting_structure": "a calculated one from the Alexandria database"}, "values": {"plasma_frequency_eV": 4.12, "rms_fermi_velocity_1e5_m_per_s": 5.77, "resistivity_times_mean_free_path_1e-16_ohm_m2": 17.0}, "ground_state": {"method": "r²SCAN", "program": "dft", "energy_above_hull_meV_per_atom": 54, "magnetic_order": "none"}, "notes_on_the_results": {"notes": ["On their own k-mesh, these sums have 0.32 states per eV and atom at the Fermi level."]}, "run_times": {"this_property": ["r²SCAN single point with band energies, 3 runs (6 atoms, 432 k-points): from 8 s (bands at 35 k-points) to 30 s (bands at 320 k-points) on 4 vCPUs (AMD EPYC), summing to 48 s.", "BoltzTraP2, band interpolation and Boltzmann transport, 2 runs (6 atoms, 4 bands): 5 s (35 irreducible k-points) and 5 s (84 irreducible k-points) on 4 vCPUs (Intel Xeon).", "Together these used 3.9 vCPU-minutes."]}}